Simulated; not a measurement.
{"formula": "SnS2", "space_group": "P-3m1", "property": "relaxed structure and ground state", "method": {"name": "vdW-DF-cx", "program": "VASP 6.6.1", "in_general": "The crystal is relaxed with density functional theory in VASP, a plane-wave PAW code, using vdW-DF-cx, a nonlocal van der Waals functional, with spin. DFT starts from a learned potential's guess (PET-MAD or PET-OMat) where that lies near the starting structure, and from the starting structure too where the guess goes far. A few collinear magnetic orders are tried wherever a moment survives, and the relaxation keeps the starting symmetry unless such an order lowers it. All this is at 0 K, for perfectly ordered crystals, without zero-point energy, spin–orbit coupling or a Hubbard U. VASP gives the energies, forces and stresses, and our own optimiser moves the atoms and the cell, with the stress corrected for the finite cutoff."}, "values": {"volume_Å3_per_atom": 22.74, "density_g_per_cm3": 4.45, "formation_energy_eV_per_atom": -0.447, "band_gap_eV": 1.24, "least_direct_gap_eV": 1.76, "magnetic_order": "none"}, "structure": {"cell": {"a": 3.663, "c": 5.873}, "sites": [["Sn", "1a", 0, 0, 0], ["S", "2d", "1/3", "2/3", 0.2522]], "relaxed_in": "vdW-DF-cx", "starting_structure": "a measured one from the Crystallography Open Database", "before_relaxation": {"space_group": "P-3m1", "cell": {"a": 3.646, "c": 5.893}, "sites": [["Sn", "1a", 0, 0, 0], ["S", "2d", "1/3", "2/3", 0.2473]]}}, "measured": ["Measured at 294 K: a = 3.646 Å and c = 5.893 Å (Dalton transactions, 2016; COD 7038079). The relaxed volume is 0.6% larger. In the measured cell, the relaxed fractional coordinates put every atom within 0.03 Å of its measured place."], "notes_on_the_results": {"notes": ["Relaxed SnS₂: space group P-3m1, 3 atoms in the primitive cell, 22.74 Å³ per atom, 4.45 g/cm³", "Neighbours: Sn has 6 S at 2.58 Å [SnS₆ octahedron]. S has 3 Sn at 2.58 Å. The shortest Sn–Sn distance is 3.66 Å.", "The strongest bonds, judged by their lengths, form layers, and the shortest contact between those is S–S at 3.60 Å.", "Formation energy: −0.447 eV per atom, from white Sn (space group I4_1/amd; vdW-DF-cx puts this form 56 meV per atom lower than grey Sn) and orthorhombic S₈ (space group Fddd).", "Magnetism: no moments survive from a start with parallel spins.", "Band gap (vdW-DF-cx): 1.24 eV, indirect, from a point near k = (0.09, 0.06, 0) to a point near k = (0, 0.45, 0.33). The least direct gap is 1.76 eV, at Γ. Here k is in the reciprocal axes of the conventional cell."]}, "run_times": {"this_calculation": ["The learned potential PET-MAD, first guess at the structure, which DFT may not use (3 atoms): 9 s on 4 vCPUs (Intel Xeon).", "VASP, vdW-DF-cx single point (3 atoms, 75 k-points, spin-polarised, light settings): 17 s on 16 vCPUs (AMD EPYC).", "The learned potential PET-OMat, finite-difference Hessian to precondition DFT's relaxation, 2 runs (3 atoms): 7 to 9 s each on 4 vCPUs (AMD EPYC).", "VASP, vdW-DF-cx relaxation, 2 runs (3 atoms): 41 s (320 k-points, 3 steps) and 50 s (75 k-points, 5 steps) on 16 vCPUs (AMD EPYC).", "VASP, vdW-DF-cx single point with band energies (3 atoms, 196 k-points, bands at 157 k-points): 31 s on 16 vCPUs (AMD EPYC).", "Together these used 39 vCPU-minutes."]}}